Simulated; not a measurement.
{"formula": "InAsSe3", "space_group": "C2/m", "property": "point defect", "of": {"defect": "interstitial Se"}, "method": {"name": "HSE06 supercell at one k-point, with the atoms held where r²SCAN+rVV10 left them after a search in PBEsol, and corrected for its size", "program": "VASP 6.6.1, with our DFT code for the band gap and the permittivities, and pydefect 0.10.1 for the correction"}, "notes": ["Only its likeliest places were calculated, so a lower one may have been missed. Only the nearest neighbours are listed, so longer bonds may be left out."], "caution": "Some of these results are doubtful; see the notes after them.", "values": {"host_band_gap_eV": 0.88, "stable_charges": [0], "further_charges_may_be_stable": true, "transition_levels": []}, "structure": {"cell": {"a": 16.908, "b": 3.679, "c": 10.614, "beta": 117.26}, "sites": [["In", "4i", 0.1568, 0, 0.3894], ["As", "4i", 0.441, 0, 0.2337], ["Se", "4i", 0.1451, 0, 0.9233], ["Se", "4i", 0.3182, 0, 0.4097], ["Se", "4i", 0.4313, 0, 0.8148]], "relaxed_in": "r²SCAN+rVV10", "starting_structure": "a calculated one from the Alexandria database"}, "ground_state": {"method": "r²SCAN+rVV10", "program": "our DFT code", "energy_above_hull_meV_per_atom": 102, "magnetic_order": "none"}, "notes_on_the_results": {"notes": ["Charges from 0 to −2 were calculated, in a supercell of 50 atoms whose images lie 10.6 Å apart. There, at one mean-value k-point, away from Γ, VASP relaxed ten defect structures with PBEsol, and then, with r²SCAN+rVV10, the best at each charge that the defect held. A relaxation stops, often at its first step in the second functional, once it is predicted to gain under 4 meV more in the first or 8 meV in the second, and that gain is counted. One that runs out of steps may have up to 50 meV left. The size correction (after Kumagai and Oba) uses a static permittivity of 5.8 to 12.4 by axis, from our DFT code's perturbation theory with r²SCAN. That functional gives this crystal a direct gap of only 0.45 eV, so the permittivity is a rough one, from a coarse k-mesh that avoids the points of high symmetry.", "VASP then ran HSE06 on four of the defect's structures and on the perfect cell, with the atoms held. Those are the states that were stable in r²SCAN or might become so, and the hybrid hasn't tested any other charge. The valence-band top is the perfect cell's highest level, moved by r²SCAN's step from its k-point to the true top, and the gap of 0.9 eV is HSE06's by our DFT code.", "The defect is neutral at every Fermi level, with no level found in the gap. No positive state was found to be stable in the gap. No negative state was found to be stable in the gap (though the crossing (0/−2) lies only 0.10 eV inside the conduction band).", "Counting from the valence-band top, the study from r²SCAN+rVV10's energies, in the same gap, has (0/−2) at 0.74 eV.", "At a charge of 0, it has 1 Se at 2.36 Å and 1 As at 2.40 Å, and one As atom has moved 0.8 Å off its site.", "No run was made at a positive charge, since the search stops where PBEsol shows no level of the defect's own for more holes, so such a state isn't ruled out.", "The remaining notes are on the crystal's structure and ground state.", "In r²SCAN+rVV10, a gap as narrow as this crystal's is often half the real one, or less."], "on_the_method": {"known_error": "This sort of defect wasn't checked systematically, but donors' levels deeper than 0.1 eV were 0.3 eV from measured ones on average, and anion vacancies' 0.5 eV."}}, "run_times": {"this_property": ["Our DFT code, r²SCAN single point, 2 runs (10 atoms): 11 s (36 k-points) and 21 s (144 k-points) on 4 vCPUs (AMD EPYC).", "Our DFT code, r²SCAN single point with band energies, 2 runs (10 atoms, 81 k-points): 9 s (bands at 52 k-points) and 15 s (bands at 132 k-points) on 16 vCPUs (AMD EPYC).", "Our DFT code, r²SCAN single point with band energies, 3 runs (10 atoms, 81 k-points, bands at 10 k-points): 13 to 17 s each on 4 vCPUs (AMD EPYC), summing to 44 s.", "Our DFT code, HSE06 single point with band energies (10 atoms, 81 k-points, bands at 8 k-points): 4.2 min on 16 vCPUs (AMD EPYC).", "Our DFT code, r²SCAN single point with band energies (10 atoms, 81 k-points, bands at 4 k-points): 19 s on 4 vCPUs (Intel Xeon).", "Our DFT code, r²SCAN DFPT permittivity and Born charges with their ground state (10 atoms, 36 k-points): 2.7 min on 16 vCPUs (AMD EPYC).", "Our DFT code, r²SCAN DFPT Γ-point phonons with their ground state (10 atoms, 36 k-points): 16 min on 16 vCPUs (Intel Xeon).", "pydefect, finite-size charge corrections, 13 runs: 2 to 7 s each on 4 vCPUs (AMD EPYC), summing to 43 s.", "Its runs, timed or not, include those on the perfect crystal, and the semilocal search for the defect's structures."]}}